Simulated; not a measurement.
{"formula": "C8H8O3S", "space_group": "P2_1/c", "property": "band gap", "method": {"name": "HSE06, without phonons or spin–orbit coupling, but for the values that name the coupling", "program": "dft", "known_error": "In our tests on crystals of molecules or rare-gas atoms, HSE06's gap was 2 to 4.6 eV narrower than our G₀W₀'s and 3.8 narrower than one measured band gap, though 0.3 above one edge of absorption."}, "notes": ["Coordinates of k are in the reciprocal axes of the conventional cell."], "structure": {"cell": {"a": 6.041, "b": 7.674, "c": 16.482, "beta": 89.13}, "sites": [["C", "4e", 0.0862, 0.2265, 0.3971], ["C", "4e", 0.0978, 0.1918, 0.0379], ["C", "4e", 0.1144, 0.7416, 0.9491], ["C", "4e", 0.1253, 0.659, 0.0886], ["C", "4e", 0.1979, 0.1981, 0.9608], ["C", "4e", 0.2134, 0.1131, 0.1067], ["C", "4e", 0.2279, 0.6664, 0.0127], ["C", "4e", 0.3553, 0.7375, 0.2299], ["H", "4e", 0.1154, 0.1063, 0.164], ["H", "4e", 0.1608, 0.2188, 0.337], ["H", "4e", 0.1915, 0.7475, 0.8894], ["H", "4e", 0.2097, 0.6912, 0.7514], ["H", "4e", 0.3606, 0.1411, 0.9521], ["H", "4e", 0.3921, 0.6138, 0.003], ["H", "4e", 0.4444, 0.6809, 0.2806], ["H", "4e", 0.4617, 0.6774, 0.6935], ["O", "4e", 0.1141, 0.0423, 0.7173], ["O", "4e", 0.4023, 0.0584, 0.1031], ["O", "4e", 0.4637, 0.0244, 0.6359], ["S", "4e", 0.2699, 0.5612, 0.1697]], "relaxed_in": "r²SCAN+rVV10", "starting_structure": "a measured one from the Crystallography Open Database"}, "values": {"band_gap_eV": 4.12, "gap_type": "indirect, but nearly direct", "valence_top_at": "zone-boundary point k = (0.5, 0, 0)", "conduction_bottom_at": "zone-boundary point k = (0.5, 0.5, 0)", "least_direct_gap_eV": 4.13, "least_direct_gap_at": "zone-boundary point k = (0.5, 0, 0)", "band_gap_with_spin_orbit_eV": 4.12}, "ground_state": {"method": "r²SCAN+rVV10", "program": "dft", "energy_above_hull_meV_per_atom": 238, "band_gap_eV": 3.05, "magnetic_order": "none"}, "notes_on_the_results": {"notes": ["Spin–orbit coupling doesn't change the gap in r²SCAN on this structure, and so is taken not to change HSE06's.", "The remaining notes are on the crystal's structure and ground state.", "Its volume ends 7% smaller than in the measured structure from which it began. The calculation leaves out thermal and zero-point expansion."]}, "run_times": {"this_property": ["HSE06 single point with band energies (80 atoms, 8 k-points, bands at 5 k-points): 32 s on 32 vCPUs (Intel Xeon).", "r²SCAN single point, 2 runs (80 atoms): 10 s (12 k-points) and 15 s (60 k-points) on 16 vCPUs (AMD EPYC).", "r²SCAN single point with band energies, 3 runs (80 atoms, 12 k-points): from 16 s (bands at 34 k-points) to 26 s (bands at 57 k-points) on 16 vCPUs (AMD EPYC), summing to 60 s.", "r²SCAN+SOC single point with band energies (80 atoms, 12 k-points, with a search for the band edges over many further k-points): 36 s on 16 vCPUs (AMD EPYC).", "Together these used 49 vCPU-minutes.", "Of these, the runs added for a study of the band edges with spin–orbit coupling (methods run: r²SCAN, r²SCAN+SOC) used 32 vCPU-minutes.", "A calculation may also rest on runs that weren't added for it."]}}